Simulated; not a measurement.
{"formula": "C6H4CuN6O4", "space_group": "C2/m", "property": "band gap", "method": {"name": "HSE06, without phonons or spin–orbit coupling", "program": "dft", "known_error": "In our tests on nine magnetic oxides of copper, HSE06's gap was always wider than the measured one, by 1.4 eV on average."}, "notes": ["Excitations within a partly filled d shell can absorb light far below this gap.", "Coordinates of k are in the reciprocal axes of the conventional cell.", "The remaining notes are on the crystal's structure and ground state.", "r²SCAN+rVV10 can choose the wrong magnetic order, or give one to a crystal that really has none."], "values": {"band_gap_eV": 3.68, "gap_type": "indirect", "valence_top_at": "zone-boundary point k = (0.5, 0.5, −0.5)", "conduction_bottom_at": "zone-boundary point k = (1, 0, −0.5)", "least_direct_gap_eV": 3.72, "least_direct_gap_at": "zone-boundary point k = (1, 0, −0.5)", "sizes_of_the_largest_moments_within_atomic_spheres_μB": {"Cu": 0.72}}, "structure": {"cell": {"a": 18.744, "b": 7.639, "c": 7.187, "beta": 107.51}, "sites": [["Cu", "4e", 0.25, 0.25, 0], ["C", "4i", 0.0476, 0, 0.7783], ["C", "4i", 0.3169, 0, 0.5309], ["C", "8j", 0.0943, 0.1457, 0.822], ["C", "8j", 0.1939, 0.354, 0.5917], ["O", "8j", 0.0632, 0.1424, 0.3385], ["O", "8j", 0.1667, 0.3575, 0.1825], ["N", "4i", 0.031, 0, 0.3035], ["N", "4i", 0.3293, 0, 0.7328], ["N", "8j", 0.1645, 0.0895, 0.8876], ["N", "8j", 0.2113, 0.4104, 0.7742], ["H", "8j", 0.0805, 0.2828, 0.8092], ["H", "8j", 0.1879, 0.2173, 0.5536]], "relaxed_in": "r²SCAN+rVV10", "starting_structure": "a measured one from the Crystallography Open Database"}, "ground_state": {"method": "r²SCAN+rVV10", "program": "dft", "energy_above_hull_meV_per_atom": 557, "band_gap_eV": 1.86, "magnetic_order": "antiferromagnetic"}, "run_times": {"this_property": ["HSE06 single point with band energies (42 atoms, 16 k-points, bands at 7 k-points, spin-polarised): 81 s on 16 vCPUs (AMD EPYC)."]}}